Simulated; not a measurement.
{"step": "CH3CH(CH3)OH* → CH3CH(CH2)OH* + H*", "face": "Co(0001)", "about": "Part of a network of reactions for the thermal atomic layer deposition of Co on itself. The slab was cut from the crystal at rev-vdW-DF2's lattice (a = 2.478, c = 4.003 Å), and is 6.0 Å thick, with its lowest 50% of atoms held. It's a magnet in rev-vdW-DF2, with up to 1.7 μB on an atom, and the learned potentials that proposed its structures take no spin. In rev-vdW-DF2's tests of this slab with Cl, CO and an adatom, a finer k-mesh than the energies' moved an energy of adsorption by up to 0.02 eV (1.2%), a wider cell (where the site was the same) by 0.01 eV (0.7%), and more held layers by 0.02 eV (0.9%), where the percentages are of those energies' mean size. r²SCAN+rVV10 makes the clean slab a stronger magnet than rev-vdW-DF2 does (1.80 μB an atom against 1.67), and can stand apart on it: counted from CH₄ and H₂, it puts a C atom 0.67 eV higher, against at most 0.13 on the pure metals without spin.", "method": "Plane-wave PAW DFT in our DFT code. rev-vdW-DF2 made the structures and vibrations, from starts that learned potentials proposed, and r²SCAN+rVV10, optB88-vdW and RPBE are single points on those structures. optB88-vdW is close kin to rev-vdW-DF2, so their agreement shows little, and RPBE has no dispersion, so it binds large fragments too weakly. A star marks what is adsorbed. Each fragment is alone in its cell on a clean face, where a film that grows is crowded and rough. Energies are electronic, with no zero-point energy unless they say so. The slab is Co64, with its lowest 32 atoms held, in a cell of 0.85 nm² by 25 Å, with a dipole correction. Its k-mesh is 2×2 shifted for structures and 3×3 shifted for energies, which are extrapolated from a Gaussian smearing of 0.2 eV. Each energy had a search for lower electronic states. rev-vdW-DF2's also tested for a magnet, and the other methods have spin only where it found one. Wavenumbers are with the slab held still, so by the reduced mass the stretch of a bond to one of its atoms is too low, by up to about half where that atom is much the lighter. Reactants and products are each at their lowest found, and apart, from runs that aren't among those timed here. Free molecules and solids were relaxed in rev-vdW-DF2 too, in cells and meshes of their own, and each method has one cutoff for them and the slab. Atoms count as bonded within 1.22 times the sum of their covalent radii plus 0.1 Å, and hollows of different stacking aren't told apart.", "search": "The learned potential PET-MAD began 18 scans and 40 guesses with the bonds half made, and refined the lowest, which it also tried at 24 other places. Another learned potential climbed from 32 copies of the lowest tops. DFT tried 4 of the lowest paths, and a lower one may exist. Moves between sites and conformers are taken to be faster than the step. One calculator jumped between all these structures, which is the likely cause of any warning on its trajectory's energy.", "known_errors": ["Against 15 barriers of small molecules on Ru, Rh, Ir and NiAl, derived from measurements (three are those of functionals that match molecular beams, one of them RPBE), the mean absolute error was 0.41 eV (46% of the mean size) in rev-vdW-DF2, 0.50 (55%) in r²SCAN+rVV10, 0.35 (39%) in optB88-vdW and 0.16 (18%) in RPBE. On average rev-vdW-DF2 put the 7 from the gas 0.56 eV (77%) too low, the 5 splittings on the surface 0.29 eV (31%) too low and the 3 recombinations 0.28 eV (22%) too high. In rev-vdW-DF2, 29 differences between them of over 0.2 eV (0.87 on average) were 58% off, and 86% had the right sign. So rev-vdW-DF2 missed our pass mark (0.2 eV and 25%, with differences under 50% off and 85% right in sign). RPBE met it. Trends between faces are barely tested. No measured case had a halogen, a precursor or a large ligand, or was on Mo or a silicide.", "A random 162 steps were searched again on PET-MAD alone, about three times as hard and from another seed. In rev-vdW-DF2 its top was over 0.1 eV lower (about 14% of a typical barrier) in 24, and that much higher in 11. Only 10 of the lower ones were converged saddles that lead to the products, and those were at most 0.5 eV lower.", "As a test of the program alone, VASP made r²SCAN+rVV10 single points on the same structures for 1099 steps of smaller fragments without spin. Its barriers differed from our DFT code's by a mean 0.004 eV (0.6% of their mean size), and by at most 0.03."], "outcome": "The top is a saddle that was converged on DFT's forces, with a negative curvature along its mode. DFT relaxations from its two sides gave the structures before and after it. Those could stop at 0.05 eV/Å, so either may be a shelf and no true minimum.", "top_above_the_reactants_eV": {"rev-vdW-DF2": 0.86, "r²SCAN+rVV10": 0.95, "optB88-vdW": 0.96, "RPBE": 1.17, "range": "0.31 eV, 31% of their mean size (0.10 eV without RPBE)"}, "top_above_the_free_molecule_eV": {"rev-vdW-DF2": 0.15, "r²SCAN+rVV10": 0.1, "optB88-vdW": 0.18, "RPBE": 1.25, "range": "1.15 eV, 274% of their mean size (0.08 eV without RPBE)", "signs": "agree"}, "reaction_energy_eV": {"rev-vdW-DF2": 0.11, "r²SCAN+rVV10": 0.01, "optB88-vdW": 0.23, "RPBE": 0.54, "range": "0.53 eV, 238% of their mean size (0.22 eV without RPBE)", "signs": "too near zero to tell"}, "rates": {"about": "By transition-state theory, at kT/h over the highest in free energy of the top and the two sides, with no tunnelling, diffusion or count of equivalent paths. Where two fragments meet, a constant is per site, and is to be multiplied by both coverages. The adsorbate's atoms vibrate harmonically on a rigid slab, with imaginary modes and those under 50 cm⁻¹ raised to that, which understates the entropy of what is loosely bound.", "°C": [200, 300, 400], "forward": {"rev-vdW-DF2_zero_point_change_to_the_top_eV": -0.15, "rev-vdW-DF2_prefactor_over_the_top_at_300_°C_per_s": "7.5e+11", "log10_rate_constant_per_s": {"rev-vdW-DF2": [4.4, 5.7, 6.7], "r²SCAN+rVV10": [3.4, 4.9, 6.0], "optB88-vdW": [3.3, 4.8, 5.9], "RPBE": [1.0, 3.0, 4.3], "range": [3.4, 2.7, 2.4], "range_without_RPBE": [1.1, 0.9, 0.8]}}, "backward": {"rev-vdW-DF2_zero_point_change_to_the_top_eV": -0.01, "rev-vdW-DF2_prefactor_over_the_top_at_300_°C_per_s": "1.1e+13", "log10_rate_constant_per_s": {"rev-vdW-DF2": [5.1, 6.5, 7.5], "r²SCAN+rVV10": [3.1, 4.9, 6.2], "optB88-vdW": [5.3, 6.7, 7.7], "RPBE": [6.3, 7.6, 8.4], "range": [3.2, 2.7, 2.2], "range_without_RPBE": [2.2, 1.8, 1.5]}}, "from_the_gas": {"about": "Of an ideal gas that is trapped at every collision, and then either leaves or takes this step, on 15 sites a nm².", "collisions_per_site_and_s_at_10_Pa": [10000.0, 9500.0, 8700.0], "log10_chance_per_collision": {"rev-vdW-DF2": [-5.2, -5.0, -4.9], "r²SCAN+rVV10": [-4.7, -4.6, -4.4], "optB88-vdW": [-5.5, -5.3, -5.0], "RPBE": [-16.9, -14.7, -13.1], "range": [12.2, 10.1, 8.7], "range_without_RPBE": [0.8, 0.7, 0.6]}}}, "in_rev-vdW-DF2": {"apart": {"CH3CH(CH3)OH*": "O to 1 Co", "CH3CH(CH2)OH*": "C to 2 Co; O to 1 Co", "H*": "H to 3 Co"}, "along_the_path": {"before": {"eV_against_the_top_on_the_structures_mesh": -0.84, "parting_C1–H2_Å": 1.1, "bonded": "O to 1 Co"}, "top": {"eV_against_the_top_on_the_structures_mesh": 0.0, "parting_C1–H2_Å": 1.54, "bonded": "C to 1 Co; H to 1 Co; O to 1 Co"}, "after": {"eV_against_the_top_on_the_structures_mesh": -0.71, "parting_C1–H2_Å": 2.84, "bonded": "C to 2 Co; H to 3 Co; O to 1 Co"}}, "at_the_top": {"bonds_to_the_slab_Å": {"C1–Co(s)": [2.16], "H2–Co(s)": [1.58], "O11–Co(s)": [2.14]}, "own_bonds_Å": {"C1–C5": 1.52, "C5–C7": 1.52, "C5–O11": 1.46}, "bader_charge_e": -0.22, "bader_charges_e": {"C1": -0.17, "C5": 0.45, "C7": 0.02, "O11": -1.06}, "work_function_eV": {"clean": 5.21, "with_it": 4.03}, "d_band_centre_of_the_bonded_atoms_when_clean_eV": -1.39, "moment_of_the_cell_μB": {"clean": 106.89, "with_it": 106.08}, "largest_move_of_a_slab_atom_Å": 0.13, "wavenumbers_cm-1": "923i 57 96 105 145 182 227 248 405 446 457 485 576 723 802 900 946 1010 1045 1104 1131 1238 1305 1337 1358 1383 1439 1441 1640 2909 2922 2940 2985 3007 3025 3524", "structure_Å": "C1 0.00 0.00 2.28; H2 0.97 -0.45 1.16; H3 0.84 0.49 2.79; H4 -0.86 0.68 2.35; C5 -0.31 -1.34 2.92; H6 0.54 -2.03 2.80; C7 -0.68 -1.22 4.39; H8 -1.56 -0.57 4.52; H9 -0.91 -2.21 4.81; H10 0.15 -0.78 4.96; O11 -1.39 -2.02 2.21; H12 -2.24 -1.55 2.39; Co(s) -0.08 0.12 0.13; Co(s) -1.33 -2.07 0.08"}}, "notes": ["No barrier was sought between the gas and its adsorbed state."], "run_times": ["a search for a fragment's poses with the learned potential PET-MAD (76 atoms): 987 s on 16 vCPUs (AMD EPYC).", "a search for a step's saddles with the learned potential PET-MAD (76 atoms): 1,332 s on 16 vCPUs (Intel Xeon).", "rev-vdW-DF2 search for a saddle and its ends in our DFT code, with the learned potential PET-MAD choosing the steps, 2 runs (76 atoms): 1,259 to 1,884 s each on 16 vCPUs (AMD EPYC, Intel Xeon).", "rev-vdW-DF2 relaxation of a slab in our DFT code (64 atoms): 82 s on 16 vCPUs (Intel Xeon).", "rev-vdW-DF2 single point on a slab in our DFT code, with a search for lower electronic states, 3 runs (64 to 76 atoms): 125 to 431 s each on 16 vCPUs (AMD EPYC, Intel Xeon).", "r²SCAN+rVV10 single point on a slab in our DFT code, with a search for lower electronic states, 2 runs (64 to 76 atoms): 284 to 301 s each on 16 vCPUs (AMD EPYC).", "optB88-vdW single point on a slab in our DFT code, with a search for lower electronic states, 2 runs (64 to 76 atoms): 136 to 317 s each on 16 vCPUs (AMD EPYC).", "RPBE single point on a slab in our DFT code, with a search for lower electronic states, 2 runs (64 to 76 atoms): 103 to 217 s each on 16 vCPUs (AMD EPYC, Intel Xeon).", "searches for saddles and their ends with a learned potential, and not DFT (76 atoms): 22 s on one shared H100.", "rev-vdW-DF2 force constants of an adsorbate by finite differences in our DFT code, 2 runs (76 atoms): 840 to 1,157 s each on 16 vCPUs (AMD EPYC)."]}